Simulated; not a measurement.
{"formula": "NiGe", "space_group": "Pnma", "property": "Seebeck coefficient against doping and temperature", "of": {"carriers": "holes"}, "method": {"name": "Boltzmann equation at a constant relaxation time, on HSE06's bands with spin–orbit coupling, as our own script fitted them to its levels and r²SCAN's", "program": "The DFT code and BoltzTraP2 26.3.1", "known_error": "In our tests on five undoped semimetals at 300 K, it had the wrong sign in two, and missed the measured coefficients by 8 to 79 μV/K, while it gave another, Fe₂VAl, a false gap of about 1 eV. In later tests with the DFT code on ScAs and WSi₂, whose bands overlap by over 1 eV, it had the right signs, and missed their small coefficients by up to 7 μV/K. Our only test on a doped crystal whose bands overlap by over 0.1 eV in r²SCAN was Cu₃SbSe₄, which is really a semiconductor, and there it missed measured coefficients by up to 370 μV/K."}, "notes": ["Each mass is that of one parabolic band with as many holes and the same conductivity or Seebeck coefficient. Those are of the holes alone, and count the undoped crystal's own among them. The Seebeck mass is null where no such band was found.", "The values without an axis are for grains of all orientations side by side.", "While one sign of carrier conducts, the coefficient depends on how the relaxation time changes with energy, and not on its length. The second set of values has scattering in proportion to the density of states, which in doped crystals missed measurements by more, nearly always falling short, and sometimes had the wrong sign. Among undoped semimetals it had the measured sign in CoSi, NbP, NbAs, TaAs and ScAs, but on r²SCAN's bands not in Fe₂VAl.", "Doping only moves the Fermi level in the static crystal's bands, which is crude at 10²¹ per cm³. Phonon drag and polarons are left out, and whether the crystal can be so doped or so heated isn't calculated."], "caution": "Some of these results are doubtful; see the notes after them.", "structure": {"cell": {"a": 5.317, "b": 3.443, "c": 5.807}, "sites": [["Ni", "4c", 0.0049, 0.25, 0.1924], ["Ge", "4c", 0.1906, 0.25, 0.5857]], "relaxed_in": "r²SCAN", "starting_structure": "a measured one from the Crystallography Open Database"}, "values": {"seebeck_coefficient_microvolt_per_K": null}, "ground_state": {"method": "r²SCAN", "program": "dft", "energy_above_hull_meV_per_atom": 0, "magnetic_order": "none"}, "notes_on_the_results": {"notes": ["The interpolation misses further points by about 43 meV, which is more than our check allows. So the figures are only a guide, and aren't counted as this crystal's values.", "The bands are r²SCAN's, corrected by a fit to HSE06's own levels at 70 k-points. Near the edges the fit misses a point that is left out of it by about 22 meV, on average.", "The bands have an overlap of 2.59 eV, against an overlap of 1.96 eV in r²SCAN with spin–orbit coupling. A narrow gap or an overlap can change much with the method, and these results with it. HSE06 was made self-consistent on a thin k-mesh, which can widen a narrow gap by about 0.05 eV.", "Within 0.3 eV of their top, the valence bands have maxima at a point near k = (0.43, 0, 0.22) (4 valleys). Here k is in the reciprocal axes of the conventional cell. Valleys with a barrier of under 15 meV between them count as one.", "BoltzTraP2 interpolated the bands from 742 k-points that symmetry leaves distinct, and misses further points in and around the overlap by about 43 meV.", "If the real crystal has a gap, even HSE06 may leave it too narrow or closed, since the structure was relaxed without one, which can move the bonds that set it.", "The undoped crystal's own electrons and holes change the coefficient by 10 μV/K or more up to 10²⁰ per cm³ at 300 K, up to 10²¹ at 600 K and up to 10²¹ at 900 K, and the second set's often at heavier doping and lower temperature too. Those values, of which some even have their sign reversed, hang on the overlap, and on giving electrons and holes the same relaxation time.", "The undoped values hang on the overlap, and the coefficient above all on the assumption that electrons and holes have the same relaxation time.", "No doping that was calculated gives the coefficient the carriers' own sign, so they have no power factor."]}, "run_times": {"this_property": ["r²SCAN+SOC single point with band energies, 13 runs (8 atoms, 480 k-points): from 16 s (bands at 94 k-points) to 27 s (bands at 86 k-points) on 16 vCPUs (AMD EPYC), summing to 4.5 min.", "Gaussian-process model of a hybrid's correction to the bands, 5 runs: 1 s each on 4 vCPUs (Intel Xeon), summing to 5 s.", "HSE06+SOC single point with band energies, 4 runs (8 atoms, 54 k-points, light settings): from 6.1 min (bands at 12 k-points) to 8.7 min (bands at 18 k-points) on 16 vCPUs (AMD EPYC), summing to 28 min.", "BoltzTraP2, band interpolation and Boltzmann transport (8 atoms, 20 bands, 742 irreducible k-points): 47 s on 4 vCPUs (Intel Xeon).", "BoltzTraP2, band interpolation and search for valleys (8 atoms, 20 bands, 742 irreducible k-points): 32 s on 4 vCPUs (Intel Xeon).", "Together these used 8.8 vCPU-hours."]}}